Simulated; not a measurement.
{"formula": "CeAm3As4", "space_group": "Cmmm", "property": "magnetic ground state among collinear orders", "method": {"name": "r²SCAN+rVV10", "program": "dft", "known_error": "On compounds of Ce, Yb and the actinides in our tests, it told rightly whether a magnet has a net moment or is an antiferromagnet in 29 of 41, and gave moments to 30 of 43 that have no magnetic order."}, "notes": ["The moments are spins alone, and a site's is that within a sphere whose radius is about 0.4 of its atom's shortest bond.", "A label such as Am1 counts that element's sites, in the structure's order.", "The polarisation is averaged over about 0.1 eV.", "Nearly all the compounds of Am from which the hull is built are copies of like elements' compounds, so a missing competing phase is likelier than usual.", "r²SCAN leaves the 4f electron of trivalent Ce at the Fermi level, which can make an insulator a metal. A partly filled 4f shell has several states in r²SCAN, and a calculation can end in one that is up to 0.1 eV per atom above the lowest.", "A partly filled 5f shell has several states in r²SCAN, and a calculation can end in one that is up to 0.1 eV per atom above the lowest, with another gap and another ranking of the magnetic orders. In our tests, r²SCAN's volumes for metals with moments on americium ran from 4 to 15% too large. In our tests against measurement, r²SCAN bound trivalent americium too weakly, by about 0.8 eV for each Am atom, and tetravalent by 0.4. So it can make americium divalent where it really isn't.", "The moments on americium are the spins alone, without the orbital moment. In trivalent americium, the usual kind, the orbital moment cancels the spin, so americium may really have no moment.", "The fillings of the 5f orbitals in these states weren't compared, so some of the difference between them may not be a coupling of the spins.", "r²SCAN+rVV10 can give a metal moments that are too large, or that the real one lacks, and can choose the wrong order."], "caution": "Some of these results are doubtful; see the notes after them.", "values": {"magnetic_order": "ferromagnetic", "kind_of_order_is_decided_in_this_method": true, "net_moment_μB_per_formula_unit": 19.0, "magnetisation_T": 1.06, "site_moments_μB": {"Ce": 0.08, "Am1": 6.18, "Am2": 6.1, "As1": -0.13, "As2": -0.19}, "spin_polarisation_at_fermi_level_percent": 100, "whole_band_gap_of_the_insulating_spin_eV": 0.64, "list_of_orders": [{"order": "parallel spins", "energy_meV_per_magnetic_atom": 0}, {"order": "spins opposed in 1/4 of the Am1–Am2 pairs at 4.19 Å, 1/4 of the Am2–Am2 pairs at 4.20 Å and half at 5.93 Å", "energy_meV_per_magnetic_atom": 17.9}, {"order": "spins opposed in half of the Am1–Am2 pairs at 4.19 Å, none of the Am2–Am2 pairs at 4.20 Å and 1/3 at 5.93 Å (0.4 μB on Ce)", "energy_meV_per_magnetic_atom": 33}, {"order": "spins opposed in all of the Am1–Am2 pairs at 4.19 Å, none of the Am2–Am2 pairs at 4.20 Å and none at 5.93 Å (0.4 μB on Ce)", "energy_meV_per_magnetic_atom": 72}]}, "structure": {"cell": {"a": 8.393, "b": 11.854, "c": 4.197}, "sites": [["Ce", "2a", 0, 0, 0], ["Am", "2b", 0.5, 0, 0], ["Am", "4f", 0.25, 0.25, 0.5], ["As", "4h", 0.2458, 0, 0.5], ["As", "4i", 0, 0.2479, 0]], "relaxed_in": "r²SCAN+rVV10", "starting_structure": "a guess, made by putting other elements into another crystal's structure, with its cell estimated from like compounds, by learned potentials and a fit to DFT's volumes"}, "ground_state": {"method": "r²SCAN+rVV10", "program": "dft", "energy_above_hull_meV_per_atom": 2}, "notes_on_the_results": {"notes": ["By their coarse meshes of k-points, the list's energies can be several meV off.", "This is the lowest state found from ten collinear starts. The list's distances and energies, per Am, are from rougher runs with fewer k-points, on the structure relaxed from parallel spins. With the two compared states relaxed and with the full k-points, the best other state lies 20 meV per Am higher. The list leaves out further states, from +37 up.", "It is a half-metal, with its gap in the minority spin. Spin–orbit coupling, which is left out, splits the 5f bands of americium, and DFT can miss strong correlation in them, so the real states at the Fermi level may be quite different.", "Its bands and formation energy have no values with spin–orbit coupling, since the further runs for that didn't find the crystal's magnetic state again.", "The sizes of their spin moments in μB with the coupling, and in brackets without it, are: Ce 0.29 (0.64), Am 5.88 (6.11), As 0.15 (0.17), net 18.53 (18.13) per formula unit."]}}